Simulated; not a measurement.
{"formula": "Na3Ag5F8", "space_group": "R-3m", "property": "relaxed structure and formation energy", "method": {"name": "r²SCAN", "program": "dft", "known_error": "On oxides and halides in our tests, it missed measured formation enthalpies by 0.07 eV per atom and volumes by 1% on average. Its competing phases and elements may have used any of our builds. Put on one zero, their energies agreed within 0.13 meV per atom in nine of ten, but about one magnetic run in fifty ended in another state."}, "notes": ["A learned potential took the relaxation's first steps, and DFT finished it. No distortion of lower symmetry was looked for, except any that an order of spins or orbitals brings, so the crystal may be unstable against one.", "The hull is built from a list of measured and predicted phases of these elements, in the same method. Most of those were relaxed by a learned potential and then loosely by DFT, which in a few left the potential's cell as it was.", "In our tests the cohesive energies of 22 transition metals missed by 0.4 eV per atom on average, and a compound carries its elements' errors in proportion.", "A label such as Ag1 counts that element's sites, in the structure's order.", "The formation energy is relative to bcc Na, fcc Ag and F₂ molecules.", "Our list of phases has no other structure of this formula, so none was compared.", "r²SCAN puts Cu's and Ag's filled d levels too high, so such a compound's gap is typically 1 to 2 eV too narrow, and can close."], "caution": "Some of these results are doubtful; see the notes after them.", "structure": {"cell": {"a": 6.643, "c": 17.372}, "sites": [["Na", "9d", 0.5, 0, 0.5], ["Ag", "3a", 0, 0, 0], ["Ag", "3b", 0, 0, 0.5], ["Ag", "9e", 0.5, 0, 0], ["F", "6c", 0, 0, 0.2419], ["F", "18h", 0.1593, 0.8407, 0.0907]], "relaxed_in": "r²SCAN", "before_relaxation": {"source": "a calculated one from the Alexandria database", "space_group": "R-3m", "cell": {"a": 6.832, "c": 17.533}, "sites": [["Na", "9d", 0.5, 0, 0.5], ["Ag", "3a", 0, 0, 0], ["Ag", "3b", 0, 0, 0.5], ["Ag", "9e", 0.5, 0, 0], ["F", "6c", 0, 0, 0.2428], ["F", "18h", 0.1596, 0.8404, 0.0905]]}}, "values": {"formation_energy_eV_per_atom": -1.812, "energy_above_hull_meV_per_atom": 20, "cohesive_energy_eV_per_atom": 3.35, "band_gap_eV": 0.52, "gap_is_direct": true, "least_direct_gap_eV": 0.52, "density_g_per_cm3": 5.7, "volume_Å3_per_atom": 13.83, "magnetic_order": "none", "dimensions_of_bonding": 3, "is_polar": false, "nearest_neighbours_Å": {"Na–F": 2.29, "Ag–F": 2.4}, "neighbours": {"Na": "6 F (4 at 2.29 and 2 at 2.32 Å) [NaF₆ octahedron]", "Ag1": "6 F at 2.42 Å [AgF₆ octahedron, angles 82 to 98°]", "Ag2": "6 F at 2.40 Å [AgF₆ octahedron]", "Ag3": "6 F (2 at 2.49 and 4 at 2.52 Å) [AgF₆ octahedron, angles 83 to 97°]", "F1": "3 Na at 2.32 Å and 3 Ag at 2.49 Å", "F2": "2 Na at 2.29 Å and 4 Ag (1 at 2.40, 1 at 2.42 and 2 at 2.52 Å)"}, "shortest_distances_of_other_pairs_Å": {"Na–Na": 3.32, "Na–Ag": 3.32, "Ag–Ag": 3.32}, "lowest_mixture_of_other_formulas": [{"formula": "NaAgF2", "space_group": "P6_3/mmc", "share_of_atoms": 0.75, "formation_energy_eV_per_atom": -2.056, "structure_is_by_analogy": true}, {"formula": "AgF", "space_group": "P6_3/mmc", "share_of_atoms": 0.25, "formation_energy_eV_per_atom": -1.159, "structure_is_from": "our own calculations"}], "energy_above_that_mixture_meV_per_atom": 20}, "notes_on_the_results": {"notes": ["With a gap as narrow as this crystal's, r²SCAN can put the wrong valley lowest, as it does in Ge.", "Through its 6 F, Na shares edges with 4 Na and 8 Ag, and corners with 6 Ag. Through their 6 F, Ag1 and Ag2 each share edges with 6 Na and 6 Ag, and corners with 6 Ag (Ag–F–Ag 173°). Through its 6 F, Ag3 shares edges with 4 Na and 8 Ag, and corners with 6 Na.", "The AgF in the mixture lies 20 meV per atom below a measured form, which is in space group Fm-3m (COD 9008598).", "The relaxed crystal is itself among the listed phases, one from Alexandria.", "No lower state came from starting with parallel or opposed spins.", "The band gap is direct, at Γ. The valence bands are as high at the zone-boundary point k = (0, 0.5, 1), to within 0.01 eV. Here k is in the reciprocal axes of the conventional cell."]}, "run_times": {"relaxation_and_ground_state": ["The learned potential PET-MAD, first guess at the structure, which DFT may not use (16 atoms): 13 s on 4 vCPUs (Intel Xeon).", "r²SCAN single point, 5 runs (16 atoms): from 6 s (4×4×4 k-mesh, light settings) to 12 s (6×6×6 k-mesh) on 4 vCPUs (Intel Xeon), summing to 48 s.", "r²SCAN relaxation (16 atoms, 108 k-points, 5 steps): 9 s on 16 vCPUs (Intel Xeon).", "r²SCAN single point with band energies (16 atoms, 100 k-points, bands at 65 k-points): 6 s on 16 vCPUs (AMD EPYC).", "r²SCAN single point with band energies (16 atoms, 100 k-points, bands at 19 k-points): 11 s on 4 vCPUs (Intel Xeon).", "Together these used 8.8 vCPU-minutes."]}}